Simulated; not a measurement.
{"formula": "PdVTe6", "space_group": "P-1", "property": "orbital make-up of the electronic states", "method": {"name": "r²SCAN+rVV10, with Löwdin's projections of the states", "program": "our DFT code", "known_error": "In our tests on 61 crystals, our DFT code and VASP agreed within 0.05 eV on a centre and 1 point on a share nine times in ten, but another choice of orbitals often changes a share by 10 to 60% of itself, and typically moves a centre by 0.1 eV, or by 0.3 for an early metal's d and 0.7 for a metal's p."}, "notes": ["Our DFT code projects the states on free atoms' orbitals, made orthogonal by Löwdin's method, and our own script averages over energy, so counts and shares are approximate.", "A shell's centre is the mean energy of the middle 80% of its filled states, over all its element's atoms, and its marks are the means around their 10% and 90% points. Its count includes its share of the bonds, so a formally empty shell has one too.", "Energies are from the Fermi level, and states are counted down to −12 eV, or −17 for V 3d, Te 5s and Te 5p. A shell may have gaps between its marks, so its centre is a mean and needn't be a level. Weight in a distant band can pull a mark far out, and the centre too.", "Densities of states are of both spins, and are converged to about 5%, except beside narrow peaks and in dips. Those at the Fermi level are averaged over about 0.1 eV, so beside a steep edge they take in its tail.", "The rest of the states lies in shells that aren't named, such as most elements' outer s, or in no orbital, as between the atoms. Most metals' empty p shells aren't projected on, so their neighbours' counts and shares take in part of that weight.", "These states are calculated without spin–orbit coupling, which would split Te 5p.", "The remaining notes are on the crystal's structure and ground state.", "r²SCAN+rVV10 can give a metal moments that are too large, or that the real one lacks, and can choose the wrong order."], "values": {"filled_shells": {"Pd 4d": {"electrons_per_atom": 9.1, "centre_eV": -3.66, "lower_mark_eV": -5.1, "upper_mark_eV": -2.1}, "V 3d": {"electrons_per_atom": 3.9, "centre_eV": -1.59, "lower_mark_eV": -4.4, "upper_mark_eV": -0.4}, "Te 5s": {"electrons_per_atom": 1.9, "centre_eV": -11.44, "lower_mark_eV": -13.0, "upper_mark_eV": -7.7}, "Te 5p": {"electrons_per_atom": 4.1, "centre_eV": -3.12, "lower_mark_eV": -5.6, "upper_mark_eV": -0.8}}, "states_at_the_fermi_level_per_eV_per_atom": 0.41, "mean_states_per_eV_per_atom_in_ranges_from_the_fermi_level": {"−1.5 to 0 eV": 0.71, "−0.3 to 0 eV": 0.54, "0 to 0.3 eV": 0.4, "0 to 1.5 eV": 0.6}, "shares_at_the_fermi_level_percent": {"Te 5p": 64, "V 3d": 22, "Pd 4d": 6, "Te 5s": 3, "the rest": 4}, "states_at_the_fermi_level_per_eV_per_atom_of_its_element": {"Pd 4d": 0.21, "V 3d": 0.73, "Te 5s": 0.019, "Te 5p": 0.35}}, "structure": {"cell": {"a": 6.581, "b": 6.55, "c": 6.674, "alpha": 66.4, "beta": 60.7, "gamma": 62.72}, "sites": [["Pd", "1a", 0, 0, 0], ["V", "1h", 0.5, 0.5, 0.5], ["Te", "2i", 0.0839, 0.7946, 0.4108], ["Te", "2i", 0.2124, 0.3108, 0.9267], ["Te", "2i", 0.4682, 0.7896, 0.7056]], "relaxed_in": "r²SCAN+rVV10", "starting_structure": "a calculated one from the Alexandria database"}, "ground_state": {"method": "r²SCAN+rVV10", "program": "our DFT code", "energy_above_hull_meV_per_atom": 120, "magnetic_order": "antiferromagnetic"}, "notes_on_the_results": {"notes": ["Within 1.5 eV of the Fermi level the density of states, per eV and atom and averaged over about 0.1 eV, is highest (0.88) at −1.00 eV. Within 1.5 eV of the Fermi level it is lowest (0.39) at +0.05 eV."]}, "run_times": {"this_property": ["Our DFT code, r²SCAN+rVV10 single point with density of states (16 atoms, 108 k-points, 864-point k-mesh for the density of states, spin-polarised): 5.7 min on 16 vCPUs (Intel Xeon)."]}}